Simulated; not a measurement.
{"formula": "NaCuAsO4", "space_group": "P2_1/c", "property": "electric field gradients and quadrupole couplings", "method": {"name": "r²SCAN+U (U = 3 eV on Cu)", "program": "dft", "known_error": "In our tests on 74 crystals, none a known magnet or with a U, 83 quadrupole couplings lay typically 10% from the measured ones, but small ones can be far off, and in four salts with nearly degenerate d orbitals Fe's Mössbauer splittings were mostly 1.6 to 3 times too large."}, "notes": ["The gradients are for atoms at rest. Vzz is the tensor's principal value of largest size. A coupling is the size of eQVzz/h, for the isotope's tabulated quadrupole moment Q (Stone, IAEA, INDC(NDS)-0833, 2021). A site's number counts its element's sites in the structure's order.", "The gradients are those of the magnetic state, whose order, uneven filling of the orbitals or slight distortion can give a site a gradient or an asymmetry that the structure's symmetry forbids. Where it makes a site's atoms differ, the largest is given. An NQR line leaves out the hyperfine field of that order, which would split it.", "The remaining notes are on the crystal's structure and ground state.", "In our tests on ten oxides and oxychlorides of divalent Cu, the gap in r²SCAN with a U missed measured ones by 0.4 eV on average, and was from 1.0 too narrow to 0.4 too wide.", "r²SCAN+U can choose the wrong magnetic order, or give one to a crystal that really has none."], "caution": "Some of these results are doubtful; see the notes after them.", "structure": {"cell": {"a": 5.984, "b": 10.796, "c": 10.405, "beta": 91.44}, "sites": [["Na", "4e", 0.126, 0.1508, 0.3806], ["Na", "4e", 0.3696, 0.6308, 0.1196], ["Cu", "4e", 0.1498, 0.6182, 0.5114], ["Cu", "4e", 0.3722, 0.1004, 0.7794], ["As", "4e", 0.1264, 0.6206, 0.8237], ["As", "4e", 0.3742, 0.1364, 0.0919], ["O", "4e", 0.1046, 0.03, 0.6685], ["O", "4e", 0.1175, 0.7143, 0.9544], ["O", "4e", 0.1327, 0.7021, 0.6853], ["O", "4e", 0.1449, 0.0439, 0.089], ["O", "4e", 0.3458, 0.2332, 0.2155], ["O", "4e", 0.361, 0.5333, 0.842], ["O", "4e", 0.3845, 0.5545, 0.377], ["O", "4e", 0.4012, 0.2049, 0.9484]], "relaxed_in": "r²SCAN+U (U = 3 eV on Cu)", "starting_structure": "a measured one from the Crystallography Open Database"}, "values": {"sites": {"Na1": {"Vzz_1e21_V_per_m2": 0.75, "asymmetry": 0.21, "isotope": "23Na", "quadrupole_coupling_size_MHz": 1.89, "highest_NQR_line_MHz": 0.951}, "Na2": {"Vzz_1e21_V_per_m2": 0.73, "asymmetry": 0.88, "isotope": "23Na", "quadrupole_coupling_size_MHz": 1.83, "highest_NQR_line_MHz": 1.03}, "Cu1": {"Vzz_1e21_V_per_m2": 18.7, "asymmetry": 0.74, "Vzz_axis": "towards a neighbouring O", "isotope": "63Cu", "quadrupole_coupling_size_MHz": 99.3, "highest_NQR_line_MHz": 54.0}, "Cu2": {"Vzz_1e21_V_per_m2": 22.3, "asymmetry": 0.44, "Vzz_axis": "towards a neighbouring O", "isotope": "63Cu", "quadrupole_coupling_size_MHz": 119, "highest_NQR_line_MHz": 61.2}, "As1": {"Vzz_1e21_V_per_m2": 2.29, "asymmetry": 0.44, "isotope": "75As", "quadrupole_coupling_size_MHz": 17.2, "highest_NQR_line_MHz": 8.87}, "As2": {"Vzz_1e21_V_per_m2": -3.39, "asymmetry": 0.9, "isotope": "75As", "quadrupole_coupling_size_MHz": 25.5, "highest_NQR_line_MHz": 14.4}, "O1": {"Vzz_1e21_V_per_m2": 12.7, "asymmetry": 0.55, "isotope": "17O", "quadrupole_coupling_size_MHz": 7.84, "highest_NQR_line_MHz": 2.23}, "O2": {"Vzz_1e21_V_per_m2": 13.3, "asymmetry": 0.34, "isotope": "17O", "quadrupole_coupling_size_MHz": 8.23, "highest_NQR_line_MHz": 2.42}, "O3": {"Vzz_1e21_V_per_m2": 12.6, "asymmetry": 0.38, "isotope": "17O", "quadrupole_coupling_size_MHz": 7.77, "highest_NQR_line_MHz": 2.27}, "O4": {"Vzz_1e21_V_per_m2": 12.1, "asymmetry": 0.59, "isotope": "17O", "quadrupole_coupling_size_MHz": 7.52, "highest_NQR_line_MHz": 2.13}, "O5": {"Vzz_1e21_V_per_m2": 14.1, "asymmetry": 0.25, "isotope": "17O", "quadrupole_coupling_size_MHz": 8.72, "highest_NQR_line_MHz": 2.58}, "O6": {"Vzz_1e21_V_per_m2": 12.5, "asymmetry": 0.45, "isotope": "17O", "quadrupole_coupling_size_MHz": 7.73, "highest_NQR_line_MHz": 2.24}, "O7": {"Vzz_1e21_V_per_m2": 11.4, "asymmetry": 0.92, "isotope": "17O", "quadrupole_coupling_size_MHz": 7.05, "highest_NQR_line_MHz": 1.89}, "O8": {"Vzz_1e21_V_per_m2": 12.4, "asymmetry": 0.33, "isotope": "17O", "quadrupole_coupling_size_MHz": 7.66, "highest_NQR_line_MHz": 2.25}}}, "ground_state": {"method": "r²SCAN+U", "program": "dft", "energy_above_hull_meV_per_atom": 0, "magnetic_order": "ferrimagnetic"}, "notes_on_the_results": {"notes": ["By Löwdin's projections, Cu1's d orbitals hold 9.24 electrons, and dxy + dx²−y² − (dxz + dyz)/2 − dz² is +0.64, with z along the axis of Vzz; Cu2's d orbitals hold 9.23 electrons, and dxy + dx²−y² − (dxz + dyz)/2 − dz² is +0.69, with z along the axis of Vzz. These counts move charge from anions to cations, so they compare only between sites with like neighbours, and to about 0.03 electron. A positive imbalance makes Vzz more positive, but uneven p orbitals, which aren't counted, often outweigh it.", "Where the asymmetry is near 1, Vzz's sign and axis say little.", "The remaining notes are on the crystal's structure and ground state.", "Its opposed Cu moments are equal, as in an antiferromagnet, and it counts as ferrimagnetic only because no symmetry relates their sites.", "The electrons with a U may settle in several states, and this is the lowest that a search found in this cell."]}, "run_times": {"this_property": ["r²SCAN+U single point with electric field gradients (56 atoms, 72 k-points, spin-polarised): 2.4 min on 16 vCPUs (AMD EPYC).", "r²SCAN+U single point (56 atoms, 72 k-points, spin-polarised): 2.9 min on 16 vCPUs (AMD EPYC).", "Together these used 84 vCPU-minutes."]}}